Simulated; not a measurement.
{"formula": "Na2UO3", "space_group": "C2/m", "property": "Bader charges", "method": {"name": "r²SCAN+U (U = 1 eV on uranium), with Bader's analysis of the density", "program": "our DFT code", "known_error": "In our tests on over 100 crystals, our DFT code's and VASP's mean charges of an element differed by 0.01 e in the median, and by about 0.3 e at most, in perchlorates, where our DFT code's match a calculation with all the electrons."}, "notes": ["A Bader charge is not an oxidation state: in a salt it's usually smaller, and in an alloy it also counts how the atoms share the space.", "Our own script averages the atoms' charges, and gives any maximum of the density on a bond between two like atoms of a non-metal or metalloid to those atoms.", "The values leave out spin–orbit coupling.", "The remaining notes are on the crystal's structure and ground state.", "The ground state's moments on uranium are the spins alone, without the orbital moments that spin–orbit coupling brings. The real moments on uranium, and their order, may be quite different, or they may vanish.", "In our tests on UO₂, CeO₂ and CeF₃, the gap in r²SCAN+U was about 1 to 3 eV too narrow (against the measured gaps in Chen and Kaltsoyannis, J. Phys. Chem. C 126, 11426, 2022; Lukens et al., Chemical Science, 2023; and Itoh et al., Journal of Luminescence, 2009).", "r²SCAN+U can choose the wrong magnetic order, or give one to a crystal that really has none."], "caution": "The crystal's structure or ground state is in some doubt; see the notes after the results.", "structure": {"cell": {"a": 6.077, "b": 10.345, "c": 5.861, "beta": 110.4}, "sites": [["Na", "2a", 0, 0, 0], ["Na", "2d", 0, 0.5, 0.5], ["Na", "4g", 0, 0.3438, 0], ["U", "4h", 0, 0.1672, 0.5], ["O", "4i", 0.2174, 0, 0.725], ["O", "8j", 0.2438, 0.1812, 0.2831]], "relaxed_in": "r²SCAN+U (U = 1 eV on uranium)", "starting_structure": "a calculated one from the Alexandria database"}, "values": {"mean_charges_e": {"Na": 0.87, "U": 2.45, "O": -1.4}, "mean_basin_volumes_Å3": {"Na": 8.6, "U": 17.3, "O": 17.2}}, "ground_state": {"method": "r²SCAN+U", "program": "our DFT code", "energy_above_hull_meV_per_atom": 14, "magnetic_order": "ferromagnetic", "kind_of_order_is_decided_in_this_method": false}, "notes_on_the_results": {"notes": ["The remaining notes are on the crystal's structure and ground state.", "The magnetic order is undecided, since the lowest states are too close to rank with confidence."]}, "run_times": {"this_property": ["Our DFT code, r²SCAN+U single point with Bader charges (12 atoms, 294 k-points, spin-polarised): 30 s on 16 vCPUs (AMD EPYC)."]}}